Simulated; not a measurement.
{"material": "amorphous Si₆₅N₃₅ at 2.564 g/cm³", "family": "covalent amorphous films", "design": {"base": "Si", "second": "N", "second_percent": 35, "third": null, "third_percent": 0, "fourth": null, "fourth_percent": 0, "packing": 96}, "nominal_atomic_percent": {"N": 35.0, "Si": 65.0}, "method": "One cell of this glass, which learned potentials quenched from the melt and DFT then relaxed. One cell's values scatter about the glass's. Springs hindered gas molecules from forming while it was hot, and where there is Si they also hinder any O from bonding to C or H. The density is an input. So fast a quench leaves far more dangling bonds than a real film has, and the composition may really crystallise or unmix. VASP then calculated the cells in r²SCAN+rVV10 at one k-point, without spin. A cell counts as relaxed if no force is over 0.15 eV/Å. A learned potential proposes how the ions follow a strain or a field, and directions in which it slides are pinned. That can leave one cell's modulus a fifth too high. The moduli are Voigt's averages, an upper bound. Neighbours are counted within 0.4 Å of the sum of their covalent radii but not across four-membered rings, and their means are over the atoms other than hydrogen. The mean bond length averages each kind of bond's median, and leaves out bonds to hydrogen. The formation energy is from the elements' crystals and molecules, whose runs had their own cutoff and k-meshes, with no correction. The electrons' responses are plain r²SCAN's. The spectrum is of independent electrons on a finer mesh, with the empty bands raised by HSE06's shift. The index is at 633 nm, from ε∞ in a finite field, with that spectrum's dispersion. A defect's absorption can pull a cell's index below √ε∞.", "check_against_measurements": {"summary": "Against measurements on deposited films, at their measured densities, this method's mean error, and its root-mean-square error in a change, were: Young's modulus 15% high and 31% (9 cases, and 4 with no value); index 31% high and 76% (10 cases, and 7 with no value); dielectric constant κ 4% low and 23% (13 cases, and 1 with no value). Over amorphous materials of all sorts, they were 1% high and 2% for 50 bond lengths, and 1% high and 13% for 53 coordination numbers. The index did no better than predicting no change. No formation energy or thermal conductivity was compared.", "properties": {"Young's modulus": {"bar": "missed, with an error in a change of 31%, against a bar of 22% and 143% for predicting no change", "least_change_taken_as_resolved": "37%"}, "dielectric constant κ": {"bar": "missed, with an error in a change of 23%, against a bar of 15% and 40% for predicting no change", "least_change_taken_as_resolved": "27%"}, "mean bond length": {"bar": "missed, with an error in a change of 2.7% among films, against a bar of 2% and 22% for predicting no change", "least_change_taken_as_resolved": "4%"}, "mean coordination number": {"bar": "missed, with an error in a change of 13% (15% among films), against a bar of 10% and 69% for predicting no change", "least_change_taken_as_resolved": "17%"}}, "failed": {"refractive index": "an error in a change of 76%, against a bar of 3.5% and 18% for predicting no change"}}, "atoms_in_the_cell": {"N": 36, "Si": 66}, "density_g_per_cm3": 2.564, "youngs_modulus_gpa": 166.495, "mean_coordination": 3.647, "mean_bond_length_angstrom": 2.014, "formation_energy_ev_per_atom": -0.488, "pressure_gpa": -3.798, "bulk_modulus_gpa": 98.842, "shear_modulus_gpa": 68.277, "failures": [], "structure_from_the_learned_potential": {"cubic_cell_side_angstrom": 11.516, "positions_angstrom": {"N": [[3.34, 10.91, 6.979], [10.199, 6.721, 9.713], [0.872, 11.486, 5.723], [3.755, 9.237, 2.743], [9.201, 9.382, 9.336], [5.436, 7.171, 3.432], [1.817, 0.576, 8.301], [9.205, 4.192, 5.314], [2.57, 2.121, 6.243], [9.236, 8.546, 4.774], [2.134, 4.695, 7.568], [4.929, 1.615, 7.691], [8.12, 6.38, 3.192], [11.313, 9.758, 10.608], [10.668, 0.192, 8.8], [7.794, 0.355, 7.943], [5.947, 11.446, 5.743], [4.648, 9.009, 5.391], [0.378, 2.781, 9.237], [6.924, 2.669, 6.517], [9.01, 2.398, 9.229], [0.565, 9.408, 7.739], [6.871, 7.385, 5.715], [10.105, 6.145, 1.163], [8.414, 9.595, 6.786], [3.152, 4.513, 5.074], [4.359, 6.438, 6.641], [10.072, 1.762, 6.629], [6.248, 4.834, 4.884], [8.942, 7.081, 7.612], [10.085, 4.222, 10.886], [1.332, 0.537, 10.847], [0.259, 3.861, 5.532], [3.403, 11.421, 4.437], [10.32, 4.498, 7.925], [6.314, 9.967, 3.313]], "Si": [[1.592, 5.718, 10.693], [5.481, 3.291, 7.381], [4.212, 6.279, 2.553], [3.054, 10.798, 2.864], [8.841, 8.015, 3.173], [5.361, 7.896, 6.538], [4.992, 4.628, 1.141], [10.639, 4.594, 2.161], [6.717, 6.385, 4.276], [5.605, 2.217, 1.607], [0.751, 10.494, 2.336], [7.593, 2.556, 10.337], [1.568, 10.791, 7.166], [5.074, 8.818, 3.734], [0.61, 1.078, 9.35], [7.3, 1.906, 3.302], [5.418, 6.007, 10.727], [2.13, 0.998, 4.963], [4.751, 10.669, 10.284], [2.789, 4.247, 0.498], [2.445, 5.588, 3.908], [3.02, 8.08, 1.667], [7.793, 10.147, 8.253], [8.252, 5.826, 1.445], [0.603, 6.959, 4.7], [4.364, 10.67, 5.656], [8.74, 7.607, 9.335], [11.034, 0.88, 3.106], [10.897, 9.99, 8.955], [1.596, 1.965, 2.921], [9.007, 10.271, 5.301], [7.51, 3.567, 5.122], [2.853, 6.372, 7.619], [1.395, 4.165, 2.316], [10.392, 7.901, 1.504], [3.49, 1.15, 1.629], [4.703, 4.867, 5.843], [7.002, 11.234, 4.329], [0.784, 7.628, 7.095], [7.36, 9.376, 2.006], [9.341, 1.147, 8.107], [8.384, 7.98, 6.243], [10.77, 5.798, 11.043], [1.721, 3.969, 9.122], [3.592, 3.02, 10.159], [10.329, 3.482, 6.457], [3.279, 1.08, 7.485], [10.314, 3.503, 9.359], [5.815, 9.061, 8.761], [6.454, 0.688, 11.306], [1.111, 10.445, 11.486], [5.76, 3.952, 9.603], [8.981, 3.549, 0.611], [6.453, 1.028, 6.967], [10.732, 0.477, 5.451], [1.971, 3.754, 6.095], [3.086, 0.862, 10.869], [3.12, 9.087, 11.058], [7.241, 7.419, 11.326], [8.303, 11.089, 0.759], [10.419, 6.247, 8.018], [3.369, 7.033, 9.854], [10.672, 4.911, 4.493], [0.821, 8.182, 2.644], [9.708, 9.491, 11.229], [9.142, 1.478, 1.877]]}}, "structure_relaxed_by_dft": {"cubic_cell_side_angstrom": 11.516, "positions_angstrom": {"N": [[3.341, 10.911, 7.004], [10.163, 6.721, 9.725], [0.875, 11.498, 5.744], [3.74, 9.238, 2.74], [9.188, 9.407, 9.337], [5.447, 7.183, 3.43], [1.811, 0.575, 8.318], [9.219, 4.184, 5.309], [2.589, 2.123, 6.263], [9.236, 8.536, 4.77], [2.161, 4.704, 7.563], [4.934, 1.62, 7.707], [8.116, 6.35, 3.188], [11.312, 9.751, 10.599], [10.668, 0.199, 8.809], [7.797, 0.345, 7.937], [5.951, 11.438, 5.753], [4.65, 9.011, 5.386], [0.378, 2.792, 9.23], [6.913, 2.661, 6.503], [9.003, 2.401, 9.216], [0.55, 9.4, 7.734], [6.878, 7.382, 5.704], [10.1, 6.14, 1.158], [8.416, 9.593, 6.78], [3.165, 4.501, 5.064], [4.351, 6.433, 6.614], [10.071, 1.746, 6.619], [6.252, 4.827, 4.886], [8.931, 7.093, 7.631], [10.079, 4.228, 10.872], [1.329, 0.541, 10.856], [0.275, 3.838, 5.528], [3.399, 11.414, 4.463], [10.327, 4.505, 7.917], [6.293, 9.985, 3.307]], "Si": [[1.574, 5.756, 10.683], [5.486, 3.3, 7.383], [4.219, 6.29, 2.557], [3.079, 10.818, 2.875], [8.821, 7.995, 3.176], [5.371, 7.891, 6.52], [5.004, 4.646, 1.142], [10.676, 4.555, 2.161], [6.72, 6.38, 4.271], [5.612, 2.219, 1.601], [0.775, 10.493, 2.331], [7.601, 2.604, 10.335], [1.569, 10.789, 7.185], [5.064, 8.824, 3.731], [0.604, 1.089, 9.363], [7.305, 1.899, 3.299], [5.402, 6.025, 10.734], [2.141, 1.005, 4.986], [4.747, 10.646, 10.297], [2.802, 4.28, 0.46], [2.463, 5.603, 3.911], [2.991, 8.073, 1.667], [7.77, 10.137, 8.235], [8.235, 5.768, 1.449], [0.585, 6.948, 4.712], [4.365, 10.666, 5.681], [8.707, 7.625, 9.353], [11.04, 0.86, 3.095], [10.889, 9.997, 8.948], [1.592, 1.986, 2.919], [9.015, 10.268, 5.3], [7.522, 3.554, 5.109], [2.85, 6.389, 7.605], [1.442, 4.2, 2.305], [10.374, 7.888, 1.51], [3.496, 1.148, 1.615], [4.703, 4.858, 5.834], [6.994, 11.243, 4.335], [0.765, 7.633, 7.104], [7.366, 9.402, 2.024], [9.339, 1.141, 8.108], [8.39, 7.977, 6.242], [10.758, 5.795, 11.044], [1.717, 3.982, 9.112], [3.574, 3.006, 10.15], [10.339, 3.47, 6.453], [3.284, 1.084, 7.52], [10.306, 3.509, 9.353], [5.837, 8.967, 8.759], [6.462, 0.717, 11.259], [1.119, 10.433, 11.47], [5.741, 3.957, 9.6], [8.983, 3.533, 0.627], [6.452, 1.026, 6.979], [10.737, 0.475, 5.456], [1.986, 3.751, 6.095], [3.096, 0.844, 10.841], [3.11, 9.084, 11.072], [7.247, 7.381, 11.384], [8.289, 11.115, 0.762], [10.409, 6.255, 8.033], [3.375, 7.066, 9.837], [10.697, 4.896, 4.479], [0.8, 8.177, 2.662], [9.708, 9.52, 11.232], [9.161, 1.488, 1.86]]}}, "run_times": ["melt and quenches on learned NEPs in LAMMPS, and an anneal on PET-MAD-S 1.6, 6 runs (97 to 102 atoms): 2,183 to 4,368 s each on 4 vCPUs (AMD EPYC, Intel Xeon).", "r²SCAN+rVV10 relaxation in VASP, 6 runs (97 to 102 atoms): 259 to 634 s each on 16 vCPUs (AMD EPYC, Intel Xeon).", "r²SCAN response to a field in VASP, 4 runs (97 to 102 atoms): 1,248 to 2,437 s each on 16 vCPUs (AMD EPYC, Intel Xeon).", "r²SCAN response to a field in VASP (again, by damped steps, as the Born charges had missed their sum rule), 2 runs (97 to 98 atoms): 2,808 to 5,296 s each on 16 vCPUs (AMD EPYC, Intel Xeon).", "r²SCAN+rVV10 force constants in VASP, 4 runs (97 to 102 atoms): 536 to 776 s each on 16 vCPUs (AMD EPYC).", "r²SCAN+rVV10 elastic constants in VASP, 6 runs (97 to 102 atoms): 682 to 1,414 s each on 16 vCPUs (AMD EPYC, Intel Xeon).", "HSE06 levels in VASP, 4 runs (97 to 102 atoms): 80 to 152 s each on 16 vCPUs (AMD EPYC).", "r²SCAN optical spectrum in VASP, 4 runs (97 to 102 atoms): 374 to 688 s each on 16 vCPUs (AMD EPYC).", "r²SCAN response to a field in VASP (again, by damped steps, as the Born charges had missed their sum rule), with no result: 9,715 s on 16 vCPUs (AMD EPYC)."]}